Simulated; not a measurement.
{"formula": "PbScInBr6", "space_group": "P312", "property": "spin–orbit splittings at the band edges", "method": {"name": "r²SCAN with spin–orbit coupling", "program": "dft", "known_error": "In our tests on 11 semiconductors with no atom heavier than tellurium, r²SCAN's split-off energies were typically 5% under the measured ones (in Carrier and Wei, arXiv:cond-mat/0403409), while its gaps are usually too narrow, and its spin splittings have had only one test against measurement (Sakano et al., arXiv:1205.3005)."}, "notes": ["The bands, and so the gap, were made self-consistent with spin–orbit coupling, with no atom moved.", "Coordinates of k are in the reciprocal axes of the conventional cell.", "The remaining notes are on the crystal's structure and ground state.", "The gap of a halide in r²SCAN+rVV10 is typically 25 to 35% too narrow, by our tests.", "With spin–orbit coupling a gap in r²SCAN+rVV10 is usually too narrow, so it needn't be nearer the real one than the gap without."], "structure": {"cell": {"a": 7.386, "c": 6.655}, "sites": [["Pb", "1a", 0, 0, 0], ["Sc", "1c", "1/3", "2/3", 0], ["In", "1f", "2/3", "1/3", 0.5], ["Br", "6l", 0.05, 0.3691, 0.2361]], "relaxed_in": "r²SCAN+rVV10", "starting_structure": "a calculated one from the Alexandria database"}, "values": {"r²SCAN_gap_without_the_coupling_eV": 2.52, "r²SCAN_gap_with_the_coupling_eV": 2.4, "valence_top_at": "near k = (0, 0, 0.29)", "conduction_bottom_at": "near k = (0.19, 0.19, 0.5)", "valence_spin_splitting_meV": 82, "conduction_spin_splitting_meV": 79}, "ground_state": {"method": "r²SCAN+rVV10", "program": "dft", "energy_above_hull_meV_per_atom": 44, "magnetic_order": "none"}, "notes_on_the_results": {"notes": ["Without the coupling, neither edge is a threefold level that lies clear of the other bands, so no split-off energy is given.", "Spins at the valence edge: the band's two branches lie 82 meV apart. The edge lies 0.197 Å⁻¹ from A, where time reversal makes them meet, and 44 meV higher than the band there. The mean of the two branches is higher at the edge too, and without the coupling the edge already lies 0.13 Å⁻¹ from A. So it has been moved by something besides the splitting, and no linear coefficient describes it. Close to A the band's branches part by 2αk, with α of 0.32 eV Å along [0 0 1] and 0.12 across it, which doesn't count as the edge's.", "Spins at the conduction edge: the band's two branches lie 79 meV apart. The edge is a valley away from the k-points at which time reversal makes them meet, so it has no linear coefficient. Of such points the band comes nearest to the edge at Γ, 70 meV higher, near which its branches part by 2αk, with α of 0.07 eV Å across [0 0 1] and next to nothing along it."]}, "run_times": {"this_property": ["r²SCAN single point, 2 runs (9 atoms): 12 s (36 k-points) and 17 s (150 k-points) on 4 vCPUs (Intel Xeon).", "r²SCAN single point with band energies, 2 runs (9 atoms, 36 k-points): 22 s (bands at 19 k-points) and 27 s (bands at 50 k-points) on 4 vCPUs (Intel Xeon).", "r²SCAN+SOC single point with band energies (9 atoms, 36 k-points, with a search for the band edges over many further k-points): 16 s on 16 vCPUs (AMD EPYC).", "Together these used 9.5 vCPU-minutes."]}}